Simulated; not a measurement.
{"formula": "NaGa(SeO3)2", "space_group": "Pnma", "property": "electronic permittivity and Born charges", "method": {"name": "HSE06 perturbation theory, with the ions held, on the structure from r²SCAN", "program": "dft", "known_error": "In our tests of HSE06 on 19 crystals without moments, the electronic permittivity was typically 2% from the measured one, and at worst 35% too low."}, "notes": ["The indices and the reflectance, at normal incidence, hold well below the gap and above the vibrations, and the polarisability is by Clausius and Mossotti's relation. A single permittivity is a mean over directions, and the single index and the reflectance follow from the mean electronic permittivity. The principal indices are listed lowest first, and the birefringence is their spread.", "Tensors have x along a and y in the plane of a and b, and a Born tensor is that of the atom at its site's listed position, with a row for each direction of the field. An element's sites are numbered in the structure's order.", "The remaining notes are on the crystal's structure and ground state.", "The gap in r²SCAN is typically 20 to 30% too narrow, by our tests."], "caution": "Some of these results are doubtful; see the notes after them.", "values": {"electronic_permittivity": 3.21, "refractive_index": 1.79, "principal_refractive_indices": [1.751, 1.77, 1.85], "birefringence": 0.1, "reflectance_below_the_gap": 0.08, "electronic_polarisability_Å3_per_formula_unit": 13.1, "electronic_permittivity_tensor": [[3.06, 0, 0], [0, 3.42, 0], [0, 0, 3.13]], "born_charges_e": [{"site": "Na", "mean": 1.22, "tensor": [[1.16, 0, -0.02], [0, 1.2, 0], [-0.05, 0, 1.3]]}, {"site": "Ga", "mean": 3.78, "tensor": [[3.5, 0, -0.39], [0, 4.32, 0], [-0.34, 0, 3.54]]}, {"site": "Se1", "mean": 2.65, "tensor": [[2.91, 0, -0.59], [0, 2.97, 0], [-0.99, 0, 2.08]]}, {"site": "Se2", "mean": 2.56, "tensor": [[1.79, 0, -0.15], [0, 3.07, 0], [0.38, 0, 2.83]]}, {"site": "O1", "mean": -1.81, "tensor": [[-2.44, 0, 0.47], [0, -1.01, 0], [1.22, 0, -1.99]]}, {"site": "O2", "mean": -1.58, "tensor": [[-1.38, 0, 0.32], [0, -0.99, 0], [-0.45, 0, -2.36]]}, {"site": "O3", "mean": -1.7, "tensor": [[-1.49, 0.57, 0], [1.07, -2.35, 0.3], [-0.18, 0.27, -1.25]]}, {"site": "O4", "mean": -1.72, "tensor": [[-1.28, -0.55, 0.2], [-0.23, -2.42, 1.08], [-0.01, 0.65, -1.45]]}]}, "structure": {"cell": {"a": 12.47, "b": 5.321, "c": 7.828}, "sites": [["Na", "4c", 0.1119, 0.25, 0.013], ["Ga", "4c", 0.3985, 0.25, 0.2004], ["Se", "4c", 0.2065, 0.25, 0.4892], ["Se", "4c", 0.4332, 0.25, 0.7899], ["O", "4c", 0.339, 0.25, 0.4338], ["O", "4c", 0.4813, 0.25, 0.992], ["O", "8d", 0.002, 0.0062, 0.8001], ["O", "8d", 0.2115, -0.0002, 0.6259]], "relaxed_in": "r²SCAN", "starting_structure": "a measured one from the Crystallography Open Database"}, "ground_state": {"method": "r²SCAN", "program": "dft", "energy_above_hull_meV_per_atom": 0, "magnetic_order": "none"}, "notes_on_the_results": {"notes": ["Those differ slightly, which adds to the error of any difference between the runs, and can by itself fail a check.", "The field's k-mesh was a little too coarse. So HSE06's response is corrected by two thirds of the change that r²SCAN shows from that mesh to a converged one, since HSE06's electronic permittivity changed by about that share in our tests. Uncorrected, the mean electronic permittivity is 3.19.", "The structure's stability wasn't tested in HSE06. In r²SCAN a vibration at Γ is imaginary, at 44i cm⁻¹."]}, "run_times": {"this_property": ["HSE06 single point (40 atoms, 6 k-points): 36 s on 16 vCPUs (Intel Xeon).", "HSE06 DFPT permittivity and Born charges with their ground state (40 atoms, 6 k-points): 24 min on 16 vCPUs (Intel Xeon).", "r²SCAN DFPT permittivity and Born charges with their ground state (40 atoms, 6 k-points): 1.8 min on 16 vCPUs (Intel Xeon).", "r²SCAN DFPT permittivity and Born charges with their ground state (40 atoms, 24 k-points, further k-points of its own for the field's response): 74 s on 16 vCPUs (Intel Xeon).", "Together these used 7.4 vCPU-hours."]}}